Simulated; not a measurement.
{"formula": "Cs2NaBAs2", "space_group": "C2/m", "property": "spin–orbit splittings at the band edges", "method": {"name": "r²SCAN with spin–orbit coupling", "program": "dft", "known_error": "In our tests on 11 semiconductors with no atom heavier than tellurium, r²SCAN's split-off energies were typically 5% under the measured ones (in Carrier and Wei, arXiv:cond-mat/0403409), while its gaps are usually too narrow, and its spin splittings have had only one test against measurement (Sakano et al., arXiv:1205.3005)."}, "notes": ["The bands, and so the gap, were made self-consistent with spin–orbit coupling, with no atom moved.", "The crystal has an inversion, which with time reversal keeps every level twofold, so no band's spins are split.", "Coordinates of k are in the reciprocal axes of the conventional cell.", "The remaining notes are on the crystal's structure and ground state.", "The gap in r²SCAN+rVV10 is typically 20 to 30% too narrow, by our tests."], "structure": {"cell": {"a": 12.957, "b": 5.433, "c": 12.958, "beta": 118.45}, "sites": [["Cs", "4i", 0.0887, 0, 0.4034], ["Cs", "4i", 0.3347, 0, 0.8232], ["Na", "4i", 0.3378, 0, 0.1245], ["B", "2a", 0, 0, 0], ["B", "2d", 0, 0.5, 0.5], ["As", "4i", 0.0903, 0, 0.9224], ["As", "4i", 0.357, 0, 0.3618]], "relaxed_in": "r²SCAN+rVV10", "starting_structure": "a calculated one from the Alexandria database"}, "values": {"r²SCAN_gap_without_the_coupling_eV": 1.89, "r²SCAN_gap_with_the_coupling_eV": 1.86, "valence_top_at": "zone-boundary point k = (1, 0, 0)", "conduction_bottom_at": "zone-boundary point k = (0.5, 0.5, −0.5)", "valence_spin_splitting_meV": 0, "valence_spin_splitting_coefficient_α_eV_Å": 0, "conduction_spin_splitting_meV": 0, "conduction_spin_splitting_coefficient_α_eV_Å": 0}, "ground_state": {"method": "r²SCAN+rVV10", "program": "dft", "energy_above_hull_meV_per_atom": 17, "magnetic_order": "none"}, "notes_on_the_results": {"notes": ["Without the coupling, neither edge is a threefold level that lies clear of the other bands, so no split-off energy is given."]}, "run_times": {"this_property": ["r²SCAN single point (12 atoms, 25 k-points): 18 s on 4 vCPUs (Intel Xeon).", "r²SCAN single point (12 atoms, 120 k-points): 13 s on 16 vCPUs (Intel Xeon).", "r²SCAN single point with band energies (12 atoms, 25 k-points, bands at 62 k-points): 10 s on 16 vCPUs (Intel Xeon).", "r²SCAN single point with band energies (12 atoms, 25 k-points, bands at 18 k-points): 23 s on 4 vCPUs (Intel Xeon).", "r²SCAN+SOC single point with band energies (12 atoms, 25 k-points, with a search for the band edges over many further k-points): 24 s on 16 vCPUs (Intel Xeon).", "Together these used 15 vCPU-minutes."]}}